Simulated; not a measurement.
{"formula": "Ni2PdP", "space_group": "Cmcm", "property": "electric field gradients and quadrupole couplings", "method": {"name": "r²SCAN", "program": "our DFT code", "known_error": "In our tests on 74 crystals, 83 quadrupole couplings of various elements lay typically 10% from the measured ones, and within 25% four times in five, though small ones can be far off."}, "notes": ["The gradients are for atoms at rest. Vzz is the tensor's principal value of largest size. A coupling is the size of eQVzz/h, for the isotope's tabulated quadrupole moment Q (Stone, IAEA, INDC(NDS)-0833, 2021).", "The gradient at Ni is less sure than the known error says. In our repeats of gradients over 0.3 × 10²¹ V/m² that passed our other checks, our DFT code's and VASP's sizes differed by over a quarter at 17 of 48 sites of Ni and 12 of 44 of Ir, against 4% of all others."], "caution": "Some of these results are doubtful; see the notes after them.", "structure": {"cell": {"a": 3.465, "b": 8.431, "c": 6.479}, "sites": [["Ni", "8f", 0, 0.1479, 0.0542], ["Pd", "4c", 0, 0.4466, 0.25], ["P", "4c", 0, 0.7299, 0.25]], "relaxed_in": "r²SCAN", "starting_structure": "a calculated one from the Materials Project"}, "values": {"sites": {"Ni": {"Vzz_1e21_V_per_m2": -3.0, "asymmetry": 0.1, "Vzz_axis": "at 58° to its shortest bond (to P)", "isotope": "61Ni", "quadrupole_coupling_size_MHz": 11.7, "highest_NQR_line_MHz": 5.88}, "Pd": {"Vzz_1e21_V_per_m2": null}, "P": {"Vzz_1e21_V_per_m2": -2.19, "asymmetry": 0.91}}}, "ground_state": {"method": "r²SCAN", "program": "our DFT code", "energy_above_hull_meV_per_atom": 0, "magnetic_order": "none"}, "notes_on_the_results": {"notes": ["In 10²¹ V/m², Vzz comes out as −4.24 (asymmetry 0.64) at Pd. That isn't given as a value, since it's what is left of large parts that cancel, on which our codes have disagreed.", "Among the atoms of Ni, Vzz lies along 2 different directions.", "By Löwdin's projections, Ni's d orbitals hold 8.91 electrons, and dxy + dx²−y² − (dxz + dyz)/2 − dz² is −0.11, with z along the axis of Vzz. These counts move charge from anions to cations, so they compare only between sites with like neighbours, and to about 0.03 electron. A positive imbalance makes Vzz more positive, but uneven p orbitals, which aren't counted, often outweigh it.", "At P, a coarser mesh of k-points may change the gradient by up to a quarter, or by 0.04 × 10²¹ V/m² where it is small.", "Where the asymmetry is near 1, Vzz's sign and axis say little."]}, "run_times": {"this_property": ["Our DFT code, r²SCAN single point with electric field gradients, 2 runs (8 atoms): 13 s (1,920 k-points) and 23 s (4,320 k-points) on 16 vCPUs (AMD EPYC).", "Our DFT code, r²SCAN single point (8 atoms, 960 k-points): 33 s on 4 vCPUs (AMD EPYC).", "Together these used 12 vCPU-minutes."]}}